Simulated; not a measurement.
{"formula": "Hg2SnSiP4", "space_group": "I-4", "property": "surface energy and band edges", "of": {"face": "(0 0 1)", "terminations": ["HgSn, with 2 P at 1.49 Å beneath it as cut", "2 P, with HgSi at 1.29 Å beneath it as cut"]}, "method": {"name": "r²SCAN on a slab", "program": "dft"}, "notes": ["The cut breaks 6.0 Hg–P (2.55 Å) and 6.0 Sn–P (2.52 Å) bonds per nm², for the two new faces together.", "The slab's two sides differ, so its energy and stress are their means, and any pair of numbers is in the order of the terminations.", "The slab is bare and stoichiometric. A learned potential (PET-OMat) chose its cut.", "The values leave out spin–orbit coupling."], "caution": "Some of these results are doubtful; see the notes after them.", "structure": {"cell": {"a": 5.782, "c": 11.119}, "sites": [["Hg", "2a", 0, 0, 0], ["Hg", "2c", 0, 0.5, 0.25], ["Sn", "2b", 0, 0, 0.5], ["Si", "2d", 0, 0.5, 0.75], ["P", "8g", 0.225, 0.2711, 0.6338]], "relaxed_in": "r²SCAN", "starting_structure": "a calculated one from the Open Quantum Materials Database", "slab": {"atoms": 64, "thickness_A": 22.2, "surface_cell": {"a": 5.78, "b": 11.56, "gamma": 90.0}}}, "values": {"mean_surface_energy_J_per_m2": null, "ionisation_energy_eV": null, "electron_affinity_eV": null}, "ground_state": {"method": "r²SCAN", "program": "dft", "energy_above_hull_meV_per_atom": 16, "magnetic_order": "none"}, "notes_on_the_results": {"notes": ["As cut, the slab has an electric field inside, from a polar cut or from charge that passes between its sides, and it wasn't relaxed. Another termination of this face needn't have one. Such a field tilts a slab's levels, and makes its energy depend on its thickness. So its figures are unreliable, and none is given as a value.", "The remaining notes are on the crystal's structure and ground state.", "Without spin–orbit coupling, a narrow gap in r²SCAN of a compound of Sb, Te, Hg or Tl can be too wide as well as too narrow."], "on_the_method": {"known_error": "None applies, since it gives no value."}}, "run_times": {"this_property": ["The learned potential PET-OMat, first guess at the structure, which DFT may not use (8 atoms): 9 s on 4 vCPUs (AMD EPYC).", "The learned potential PET-OMat, screening and relaxations of candidate slabs, 4 runs (at most 128 atoms): from 65 s (1 face) to 5.5 min (14 faces) on 16 vCPUs (AMD EPYC), summing to 9.5 min.", "r²SCAN single point, 32 runs: from 17 s (16 atoms, 105 k-points) to 5.5 min (112 atoms, 24 k-points, cell with vacuum) on 16 vCPUs (AMD EPYC), summing to 37 min.", "r²SCAN single point, 5 runs: from 14 s (8 atoms, 225 k-points) to 29 s (8 atoms, 210 k-points) on 4 vCPUs (AMD EPYC), summing to 1.9 min.", "r²SCAN relaxation in a fixed cell, 8 runs (cell with vacuum): from 29 s (24 atoms, 16 k-points, 6 steps) to 2.6 min (80 atoms, 6 k-points, 12 steps) on 16 vCPUs (AMD EPYC), summing to 12 min.", "r²SCAN single point with band energies, 4 runs (cell with vacuum): from 73 s (40 atoms, 25 k-points, bands at 20 k-points) to 2.4 min (80 atoms, 12 k-points, bands at 14 k-points) on 16 vCPUs (AMD EPYC), summing to 8.0 min.", "r²SCAN single point with band energies, 2 runs (8 atoms, bands at 1 k-point): 8 s (75 k-points) and 9 s (5×5×5 k-mesh) on 4 vCPUs (AMD EPYC).", "HSE06 single point with band energies (8 atoms, 75 k-points, bands at 2 k-points): 27 s on 16 vCPUs (AMD EPYC).", "HSE06 single point, 3 runs (cell with vacuum): from 54 s (24 atoms, 9 k-points) to 3.2 min (48 atoms, 6 k-points) on 16 vCPUs (AMD EPYC), summing to 6.3 min.", "Together these used 20 vCPU-hours.", "These runs were for 8 cuts of its faces together."]}}